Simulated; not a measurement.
{"series": "Binding of C₂H₈N₂, to give Co(II) with n × ethylenediamine, at a net charge of +2", "what_changes": "the number of ligands, n", "about": "These values are gathered from the members' own records, and the series may have further members that aren't given here. A pair of members is compared in the methods that have both. The methods disagree on it if two put it in opposite orders, each by more than any stated margin, and it's otherwise too close to tell if one is within that margin. Signs are counted likewise. A percentage is null where the mean size is within the margin. Agreement between methods doesn't show that they're right.", "quantities": [{"quantity": "log₁₀ K of binding, with 12 outer waters", "methods_and_checks": ["Single points in def2-TZVPD and SMD water, with any CCSD(T) in a local approximation (DLPNO) and near its basis limit, on B3LYP-D4's structures and vibrations of the lowest forms that a learned potential proposed, at 25 °C. Any CCSD(T) has ωB97M-V's outer waters. All methods share their arrangements, which scatter by about 6 kJ/mol a solute, so small differences between members may be chance. Against 553 binding constants that were measured, or follow from measured constants, ωB97M-V's values with 12 outer waters were 2.5 powers of ten off on average (50% of their mean size), with a mean error of +1.8. The other methods' average misses were: PBE0-D3(BJ) 3.3, r²SCAN-D4 2.9, CCSD(T) 2.5 (on 131). Between like-charged cases that differ only in the ion or the ligand, the 2741 changes were off by 67% of their measured mean size, and 92% of the 1754 of a power of ten or more had the right sign. Within one oxidation state, the 2708 changes were off by 67% of their measured mean size, and 92% of the 1736 of a power of ten or more had the right sign. The check of ωB97M-V, whose marks were 2 powers of ten, 50% and 85%, was missed."], "members": [{"member": "n = 1", "note": "[Co(H₂O)₆]²⁺ + C₂H₈N₂ ⇌ [Co(C₂H₈N₂)(H₂O)₄]²⁺ + 2 H₂O. Its record lists a doubt.", "ωB97M-V": 9.9, "PBE0-D3(BJ)": 11.7, "r²SCAN-D4": 10.0}, {"member": "n = 2", "note": "[Co(C₂H₈N₂)(H₂O)₄]²⁺ + C₂H₈N₂ ⇌ [Co(C₂H₈N₂)₂(H₂O)₂]²⁺ + 2 H₂O. Its record lists a doubt.", "ωB97M-V": 8.7, "PBE0-D3(BJ)": 9.0, "r²SCAN-D4": 7.9}, {"member": "n = 3", "note": "[Co(C₂H₈N₂)₂(H₂O)₂]²⁺ + C₂H₈N₂ ⇌ [Co(C₂H₈N₂)₃]²⁺ + 2 H₂O. Its record lists a doubt.", "ωB97M-V": 4.6, "PBE0-D3(BJ)": 4.7, "r²SCAN-D4": 2.9}], "agreement": {"margin": 0.5, "all methods": {"on_each_member's_sign": {"agree": 3, "disagree": 0}, "on_each_pair's_order": {"agree": 3, "disagree": 0}}, "PBE0-D3(BJ) against ωB97M-V": {"on_each_member's_sign": {"agree": 3, "disagree": 0}, "on_each_pair's_order": {"agree": 3, "disagree": 0}, "mean_difference": 0.733, "mean_absolute_difference_as_percent_of_the_mean_size": 9.5, "mean_absolute_difference_in_changes_between_members_as_percent_of_their_mean_size": 32.1}, "r²SCAN-D4 against ωB97M-V": {"on_each_member's_sign": {"agree": 3, "disagree": 0}, "on_each_pair's_order": {"agree": 3, "disagree": 0}, "mean_difference": -0.8, "mean_absolute_difference_as_percent_of_the_mean_size": 11.2, "mean_absolute_difference_in_changes_between_members_as_percent_of_their_mean_size": 34.0}}}, {"quantity": "log₁₀ K of binding, with no outer waters", "methods_and_checks": ["Single points in def2-TZVPD and SMD water, with any CCSD(T) in a local approximation (DLPNO) and near its basis limit, on B3LYP-D4's structures and vibrations of the lowest forms that a learned potential proposed, at 25 °C. Each species' form was chosen by ωB97M-V, allowing for outer waters, and so needn't be its lowest without them, or in another method. Against 553 binding constants that were measured, or follow from measured constants, ωB97M-V's values with no outer waters were 9.3 powers of ten off on average (185% of their mean size), with a mean error of +9.3. The other methods' average misses were: PBE0-D3(BJ) 10.0, r²SCAN-D4 10.1, LC-ωPBE-D3(BJ) 10.4, CCSD(T) 9.1 (on 188). Between like-charged cases that differ only in the ion or the ligand, the 2741 changes were off by 121% of their measured mean size, and 93% of the 1754 of a power of ten or more had the right sign. Within one oxidation state, the 2708 changes were off by 120% of their measured mean size, and 93% of the 1736 of a power of ten or more had the right sign. The check of ωB97M-V, whose marks were 2 powers of ten, 50% and 85%, was missed."], "members": [{"member": "n = 1", "note": "[Co(H₂O)₆]²⁺ + C₂H₈N₂ ⇌ [Co(C₂H₈N₂)(H₂O)₄]²⁺ + 2 H₂O. Its record lists a doubt.", "ωB97M-V": 11.9, "PBE0-D3(BJ)": 13.0, "r²SCAN-D4": 12.1, "LC-ωPBE-D3(BJ)": 14.5}, {"member": "n = 2", "note": "[Co(C₂H₈N₂)(H₂O)₄]²⁺ + C₂H₈N₂ ⇌ [Co(C₂H₈N₂)₂(H₂O)₂]²⁺ + 2 H₂O. Its record lists a doubt.", "ωB97M-V": 9.7, "PBE0-D3(BJ)": 10.7, "r²SCAN-D4": 9.7, "LC-ωPBE-D3(BJ)": 12.1}, {"member": "n = 3", "note": "[Co(C₂H₈N₂)₂(H₂O)₂]²⁺ + C₂H₈N₂ ⇌ [Co(C₂H₈N₂)₃]²⁺ + 2 H₂O. Its record lists a doubt.", "ωB97M-V": 8.4, "PBE0-D3(BJ)": 9.3, "r²SCAN-D4": 8.3, "LC-ωPBE-D3(BJ)": 10.6}], "agreement": {"margin": 0.5, "all methods": {"on_each_member's_sign": {"agree": 3, "disagree": 0}, "on_each_pair's_order": {"agree": 3, "disagree": 0}}, "PBE0-D3(BJ) against ωB97M-V": {"on_each_member's_sign": {"agree": 3, "disagree": 0}, "on_each_pair's_order": {"agree": 3, "disagree": 0}, "mean_difference": 1.0, "mean_absolute_difference_as_percent_of_the_mean_size": 10.0, "mean_absolute_difference_in_changes_between_members_as_percent_of_their_mean_size": 5.7}, "r²SCAN-D4 against ωB97M-V": {"on_each_member's_sign": {"agree": 3, "disagree": 0}, "on_each_pair's_order": {"agree": 3, "disagree": 0}, "mean_difference": 0.0333, "mean_absolute_difference_as_percent_of_the_mean_size": 1.0, "mean_absolute_difference_in_changes_between_members_as_percent_of_their_mean_size": 8.6}, "LC-ωPBE-D3(BJ) against ωB97M-V": {"on_each_member's_sign": {"agree": 3, "disagree": 0}, "on_each_pair's_order": {"agree": 3, "disagree": 0}, "mean_difference": 2.4, "mean_absolute_difference_as_percent_of_the_mean_size": 24.0, "mean_absolute_difference_in_changes_between_members_as_percent_of_their_mean_size": 11.4}}}, {"quantity": "the product's shortest bond from the centre to that ligand, in Å", "methods_and_checks": ["B3LYP-D4 in C-PCM water, with no outer waters. Each species' form was chosen by ωB97M-V, allowing for outer waters, and so needn't be its lowest without them, or in another method."], "members": [{"member": "n = 1", "note": "In [Co(C₂H₈N₂)(H₂O)₄]²⁺.", "B3LYP-D4": 2.136}, {"member": "n = 2", "note": "In [Co(C₂H₈N₂)₂(H₂O)₂]²⁺.", "B3LYP-D4": 2.157}, {"member": "n = 3", "note": "In [Co(C₂H₈N₂)₃]²⁺.", "B3LYP-D4": 2.191}]}]}